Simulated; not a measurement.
{"case": "Te in place of Si at the interface of NiSi(100) on Si(111)", "method": "The results below are calculated by density functional theory, and not measured. Each follows the name of its functional. The learned potential PET-MAD relaxed 200 starting structures. From its lowest, undistorted sites and displacements of the best, r²SCAN in our DFT code (PAW, 500 eV, Gaussian smearing of 0.1 eV) relaxed 24 to 0.02 eV/Å on a shifted 3×2 k-mesh, and gave the listed sites' values on 6×4. The slab has a dipole correction. Its two ends are held, at the distance that PET-MAD's relaxation or else the clean cell gave, unless r²SCAN's stress across it was over 0.3 GPa and so reset that. HSE06, also in our DFT code, ran on the whole cell at r²SCAN's structures. Its value is its difference from r²SCAN on 3×2, added to r²SCAN's. Taking that on 2×1 instead moves the energies and shifts that are given by up to 0.06 eV. For 5 of HSE06's sites our DFT code warned that a state with a gap or unpaired electrons might lie lower, which wasn't pursued. Band edges are the bulk crystal's in the same functional, placed in the cell by the potential at its atoms. For the lower density, only each region's lowest site, and any undistorted rival of a distorted one, were relaxed again by r²SCAN in a wider cell, with spin where they had it and values on 3×3. The meshes leave a change of under about 0.03 eV between the densities unresolved. A site has spin only where a moment is given. Nothing has spin–orbit coupling.", "check_against_measurements": "This method failed its check against measurements: r²SCAN missed 14 segregation and partition energies at silicides and germanides by 0.46 eV (root mean square), against 0.28 eV for guessing zero, though nearly all of those rest on one study each and about half weren't at equilibrium. Its shifts at the lowest site missed 22 measured changes in the effective barrier, mostly at unknown densities of dopant, by 0.26 eV, against 0.29 eV for guessing no change, and had the right sign for only 11 of the 15 that were 0.1 eV or more. No measurement tested the segregation energy from the semiconductor's interior, which site is lowest, the barriers themselves, or any value in HSE06 or at the lower density.", "numerical_checks": "In 24 cases at contacts, r²SCAN single points in VASP came within 0.08 eV of our DFT code's for one segregation energy each and any shift, and a finer k-mesh moved those by up to 0.04 eV. A longer search found no lower site for that energy but for a form of Se in Si that only a dense sheet can take. A slab thinner by a fifth moved four dopants' energies at one contact by up to 0.07 eV from the semiconductor's interior and 0.13 eV from the metal's.", "limits": "This is one ordered interface at 0 K, with one dopant atom in each cell. It has no steps, dislocations, vacancies, clusters or second phases, which can dominate a real sample, and nothing tests whether so much of the dopant would dissolve.", "interface": "Calculated figures here are r²SCAN's, unless another method is named. NiSi (MnP type, space group Pnma, with a = 5.11, b = 3.35 and c = 5.57 Å before straining) is laid with its (100) face on Si(111), and its [0 0 1] direction along the semiconductor's [1 −1 0]. The semiconductor has r²SCAN's own lattice, and the contact is strained to fit it, by +3.7% along that direction and −0.4% across it. That leaves it under a mean tension of 3.4 GPa, which a relaxed film lacks. That stress lowers a dopant's energy inside the contact by about 0.11 eV for each 5 Å³ that it adds, and does the opposite for one that shrinks the crystal. This orientation was picked because it fits a small cell, and needn't be the one in which a real film grows. The Si ends in a plane of 4 Si (a whole one has 6). The next plane has 6 Ni, and the one over it 4 Si. The bonds from the semiconductor to the contact, up to 1.2 times the sum of the covalent radii, are 22 Si–Ni of 2.15 to 2.81 Å and 8 Si–Si of 2.48 to 2.66 Å. The slab has 29 Å of the semiconductor under 15 Å of the contact. The contact's far face is held on the strained crystal's sites, and is bare. Hydrogen closes every bond of the semiconductor's far face. The learned potential PET-MAD searched over where each crystal ends and how the two lie, with single atoms of Ni and Si added or removed, and r²SCAN relaxed 10 of its lowest structures. The lowest of those was taken. Short anneals with that potential then found no lower arrangement of the same atoms. The search may have missed a lower structure, and kept only abrupt ones, so any mixing or further reaction of the two crystals is left out. The structure wasn't compared with a measured one.", "definitions": "The segregation energy is that of the cell with Te on the lowest site found at the interface, less that with it on the lowest found in one side's interior, both in place of Si. It is negative where the dopant prefers the interface, which reaches from about 3.6 Å under the boundary to 3.5 Å over it. The boundary is the height at which Si, below, meets NiSi. The energies in sites count from that lowest site at the interface. Every cell is neutral and has one dopant, so in an interior too the dopants form a sheet. Its carriers can pass to the other side, 1 to 2 nm away, so that reference isn't a bulk crystal's at a set Fermi level. The shift is the doped cell's barrier for electrons less the clean cell's, from the electrostatic potential at the deep atoms of each side, so that it includes any band bending in the first 1 to 2 nm. The barrier for holes changes by as much the other way. A barrier lies between the Fermi level and a band edge of bulk Si, and is negative where the Fermi level is in that band. Te was also tried in place of Ni or as an interstitial, with DFT only where the potential put that near the lowest. Sites that replace different atoms are compared at the chemical potentials that the crystals Si and NiSi set.", "warnings": ["In r²SCAN the fit leaves NiSi under a mean tension of 3.4 GPa, which can move a misfitting dopant's energy there by tenths of an eV from a relaxed film's.", "Some of these results are doubtful; see the notes after them."], "dopant_density_in_1e14_per_cm2": 1.3, "segregation_energy_eV": {"from the interior of Si": {"r2SCAN": -1.48, "HSE06": -1.81}, "from the interior of NiSi": {"r2SCAN": -1.29, "HSE06": -1.22}}, "electron_barrier_shift_eV": {"r2SCAN": 0.01, "HSE06": -0.05}, "lowest_site_at_the_interface": {"relaxed_in": "r2SCAN", "place": "the first atomic layer of Si", "sort": "in place of Si", "height_over_the_boundary_A": -0.9, "neighbours": "2 Ni at 2.50 to 2.60 Å and 2 Si at 2.69 to 2.77 Å", "replaces_atom": 109, "moved_off_that_site_A": 0.4, "largest_move_of_another_atom_A": 0.6}, "partition_energy_eV": {"inside NiSi less inside Si": {"r2SCAN": -0.19, "HSE06": -0.59}}, "barriers_eV": {"r2SCAN": {"clean": {"for electrons": 0.28, "for holes": 0.49}, "doped": {"for electrons": 0.29, "for holes": 0.48}}, "HSE06": {"clean": {"for electrons": 0.46, "for holes": 0.69}, "doped": {"for electrons": 0.41, "for holes": 0.74}}}, "at_a_lower_density_in_r2SCAN": {"dopant_density_in_1e14_per_cm2": 0.65, "segregation_energy_eV": {"from the interior of Si": -1.47, "from the interior of NiSi": -1.31}, "electron_barrier_shift_eV": 0.01, "neighbours_at_the_interface": "2 Ni at 2.50 to 2.62 Å and 2 Si at 2.72 to 2.76 Å"}, "sites": [{"relaxed_in": "r2SCAN", "place": "the interior of Si", "sort": "in place of Si", "height_over_the_boundary_A": -15.9, "neighbours": "4 Si at 2.64 to 2.68 Å", "replaces_atom": 51, "counts_as_the_interface": false, "energy_eV": {"r2SCAN": 1.48, "HSE06": 1.81}, "raises_the_upper_ends_levels_against_the_lowers_by_eV": {"r2SCAN": 0.33}}, {"relaxed_in": "r2SCAN", "place": "the sixth atomic layer of Si", "sort": "in place of Si", "height_over_the_boundary_A": -7.3, "neighbours": "4 Si at 2.65 to 2.68 Å", "replaces_atom": 65, "counts_as_the_interface": false, "energy_eV": {"r2SCAN": 1.28}, "raises_the_upper_ends_levels_against_the_lowers_by_eV": {"r2SCAN": 0.28}}, {"relaxed_in": "r2SCAN", "place": "the third atomic layer of Si", "sort": "in place of Si", "height_over_the_boundary_A": -3.4, "neighbours": "4 Si at 2.59 to 2.87 Å", "replaces_atom": 107, "counts_as_the_interface": true, "energy_eV": {"r2SCAN": 0.61, "HSE06": 0.82}, "electron_barrier_shift_eV": {"r2SCAN": -0.26, "HSE06": -0.39}}, {"relaxed_in": "r2SCAN", "place": "the second atomic layer of Si", "sort": "in place of Si", "height_over_the_boundary_A": -1.2, "neighbours": "3 Si at 2.56 to 2.82 Å and 2 Ni at 2.58 to 2.70 Å", "replaces_atom": 108, "counts_as_the_interface": true, "energy_eV": {"r2SCAN": 0.36}, "electron_barrier_shift_eV": {"r2SCAN": -0.11}}, {"relaxed_in": "r2SCAN", "place": "the second atomic layer of Si", "sort": "in place of Si", "height_over_the_boundary_A": -1.2, "neighbours": "4 Si at 2.59 to 3.01 Å and 2 Ni at 2.60 to 3.10 Å", "replaces_atom": 105, "counts_as_the_interface": true, "energy_eV": {"r2SCAN": 0.54}, "electron_barrier_shift_eV": {"r2SCAN": -0.13}}, {"relaxed_in": "r2SCAN", "place": "the first atomic layer of Si", "sort": "in place of Si", "height_over_the_boundary_A": -0.9, "neighbours": "2 Ni at 2.50 to 2.60 Å and 2 Si at 2.69 to 2.77 Å", "replaces_atom": 109, "moved_off_that_site_A": 0.4, "largest_move_of_another_atom_A": 0.6, "counts_as_the_interface": true, "energy_eV": {"r2SCAN": 0.0, "HSE06": 0.0}, "electron_barrier_shift_eV": {"r2SCAN": 0.01, "HSE06": -0.05}}, {"relaxed_in": "r2SCAN", "place": "the first atomic layer of Si", "sort": "in place of Si", "height_over_the_boundary_A": -0.9, "neighbours": "2 Ni at 2.43 to 2.55 Å and 2 Si at 2.63 to 2.66 Å", "replaces_atom": 113, "moved_off_that_site_A": 0.4, "counts_as_the_interface": true, "energy_eV": {"r2SCAN": 0.11, "HSE06": 0.18}, "electron_barrier_shift_eV": {"r2SCAN": -0.01, "HSE06": -0.05}}, {"relaxed_in": "r2SCAN", "place": "the interior of NiSi", "sort": "in place of Si", "height_over_the_boundary_A": 9.0, "neighbours": "6 Ni at 2.42 to 2.52 Å", "replaces_atom": 169, "counts_as_the_interface": false, "energy_eV": {"r2SCAN": 1.29, "HSE06": 1.22}}], "change_in_an_electrons_potential_energy": {"about": "In r²SCAN, with the dopant on that lowest site: the median over the other atoms in slices of 4 Å, against the deep atoms of Si.", "height_over_the_boundary_A": [-29, -26, -23, -19, -14, -10, -6, -2, 2, 6, 10, 14], "eV": [0.0, 0.0, 0.0, 0.0, 0.0, 0.0, -0.01, -0.05, -0.03, -0.01, -0.01, -0.01]}, "structures": {"about": "Cartesian positions in Å, both relaxed in r²SCAN. The doped one has the lowest site at the interface, and began from PET-MAD's relaxed structure. Atoms count from 1.", "cell": [[0.0, 6.6678, 0.0], [-11.5489, 0.0, 0.0], [0.0, 0.0, 59.4635]], "boundary_z": 37.25, "held_atoms": [1, 2, 8, 9, 15, 16, 22, 23, 29, 30, 36, 37, 43, 44, 45, 46, 47, 48, 172, 176, 177, 178, 188, 192, 193, 194, 204, 208, 209, 210, 220, 224, 225, 226], "clean": ["Si -1.926 3.336 7.995", "Si -0.001 4.447 8.755", "Si 0.000 4.446 11.110", "Si -9.624 5.557 11.896", "Si -9.624 5.556 14.252", "Si -7.699 -0.001 15.038", "Si -7.698 -0.002 17.395", "Si -3.851 0.001 7.995", "Si -1.926 1.113 8.755", "Si -1.925 1.112 11.109", "Si 0.000 2.223 11.896", "Si 0.001 2.222 14.252", "Si -9.623 3.333 15.038", "Si -9.623 3.333 17.395", "Si -9.625 3.336 7.995", "Si -7.700 4.447 8.755", "Si -7.699 4.446 11.110", "Si -5.774 5.557 11.896", "Si -5.774 5.556 14.252", "Si -3.849 -0.001 15.038", "Si -3.848 -0.001 17.395", "Si -0.001 0.001 7.995", "Si -9.625 1.113 8.754", "Si -9.624 1.112 11.109", "Si -7.699 2.223 11.896", "Si -7.699 2.222 14.253", "Si -5.774 3.333 15.038", "Si -5.773 3.333 17.395", "Si -5.776 3.336 7.995", "Si -3.851 4.446 8.755", "Si -3.850 4.446 11.110", "Si -1.925 5.557 11.896", "Si -1.924 5.556 14.253", "Si 0.001 -0.001 15.039", "Si 0.001 -0.001 17.396", "Si -7.700 0.001 7.995", "Si -5.776 1.113 8.754", "Si -5.775 1.112 11.109", "Si -3.850 2.223 11.896", "Si -3.849 2.222 14.252", "Si -1.924 3.333 15.038", "Si -1.923 3.332 17.395", "H -1.925 3.336 6.500", "H -3.851 0.001 6.500", "H -9.625 3.336 6.500", "H -0.001 0.001 6.500", "H -5.775 3.336 6.500", "H -7.700 0.001 6.500", "Si -5.773 1.109 18.181", "Si -5.772 1.109 20.538", "Si -3.848 2.220 21.323", "Si -3.848 2.220 23.680", "Si -1.922 3.327 24.465", "Si -1.921 3.324 26.821", "Si 0.000 4.438 27.602", "Si -0.004 4.434 29.955", "Si -9.640 5.555 30.729", "Si -7.698 4.443 18.182", "Si -7.697 4.443 20.540", "Si -5.771 5.554 21.324", "Si -5.770 5.553 23.682", "Si -3.845 -0.002 24.468", "Si -3.843 -0.001 26.825", "Si -1.919 1.106 27.626", "Si -1.918 1.105 29.992", "Si -11.525 2.216 30.754", "Si -1.923 1.110 18.182", "Si -1.922 1.109 20.540", "Si 0.003 2.220 21.324", "Si 0.005 2.219 23.682", "Si -9.619 3.332 24.468", "Si -9.617 3.333 26.825", "Si -7.693 4.440 27.626", "Si -7.692 4.438 29.992", "Si -5.751 5.550 30.754", "Si -3.848 4.444 18.181", "Si -3.847 4.443 20.538", "Si -1.922 5.553 21.325", "Si -1.921 5.552 23.683", "Si 0.003 -0.003 24.470", "Si 0.004 -0.003 26.828", "Si -9.615 1.109 27.602", "Si -9.611 1.109 29.956", "Si -7.690 2.209 30.774", "Si -9.622 1.110 18.181", "Si -9.621 1.109 20.538", "Si -7.697 2.220 21.325", "Si -7.696 2.219 23.683", "Si -5.772 3.331 24.470", "Si -5.771 3.331 26.828", "Si -3.840 4.443 27.602", "Si -3.836 4.443 29.956", "Si -1.916 5.542 30.774", "Si 0.001 4.443 18.181", "Si 0.002 4.443 20.538", "Si -9.623 5.554 21.323", "Si -9.622 5.554 23.680", "Si -7.696 6.661 24.465", "Si -7.695 6.658 26.821", "Si -5.774 1.105 27.602", "Si -5.779 1.100 29.955", "Si -3.865 2.221 30.729", "Si -5.723 5.563 33.114", "Si -3.809 0.041 33.926", "Si -3.752 0.102 36.298", "Si -1.905 5.570 33.146", "Si -11.536 0.029 33.949", "Si -0.270 6.629 36.321", "Si -9.557 1.092 36.722", "Si -3.871 2.226 33.078", "Si -1.921 3.293 33.814", "Si -2.035 2.797 36.078", "Si -0.111 4.288 36.748", "Ni -4.299 2.377 37.747", "Ni -4.572 5.535 40.180", "Ni -4.883 6.060 42.744", "Ni -4.939 2.685 40.264", "Si -5.640 4.165 38.643", "Si -2.778 2.322 39.476", "Si -3.789 4.122 41.840", "Si -6.638 5.790 41.185", "Ni -4.554 2.147 42.814", "Ni -7.732 4.339 37.552", "Ni -7.701 0.414 38.001", "Ni -7.431 3.785 40.186", "Ni -7.772 4.379 42.744", "Ni -7.734 1.077 40.351", "Si -8.592 2.424 38.637", "Si -5.672 0.736 39.204", "Si -6.658 2.459 41.898", "Si -9.557 4.107 41.176", "Ni -7.460 0.475 42.821", "Si -11.497 2.229 33.114", "Si -9.583 3.375 33.926", "Si -9.526 3.436 36.298", "Si -7.679 2.236 33.146", "Si -5.762 3.363 33.949", "Si -6.045 3.295 36.321", "Si -3.783 4.426 36.722", "Si -9.645 5.560 33.078", "Si -7.696 6.626 33.814", "Si -7.810 6.131 36.078", "Si -5.885 0.954 36.748", "Ni -10.074 5.711 37.747", "Ni -10.347 2.201 40.180", "Ni -10.658 2.727 42.744", "Ni -10.714 6.019 40.264", "Si -11.414 0.832 38.643", "Si -8.553 5.656 39.475", "Si -9.564 0.789 41.840", "Si -0.864 2.457 41.185", "Ni -10.329 5.480 42.814", "Ni -1.957 1.005 37.552", "Ni -1.926 3.748 38.001", "Ni -1.656 0.451 40.186", "Ni -1.997 1.046 42.744", "Ni -1.960 4.411 40.351", "Si -2.818 5.757 38.637", "Si -11.446 4.070 39.204", "Si -0.883 5.793 41.898", "Si -3.782 0.774 41.176", "Ni -1.685 3.809 42.821", "Ni -7.444 3.816 45.297", "Ni -7.772 4.391 47.810", "Ni -7.776 1.056 45.346", "Si -8.560 2.419 43.704", "Si -5.678 0.750 44.392", "Si -6.656 2.450 46.931", "Si -9.545 4.122 46.233", "Ni -7.448 0.480 47.877", "Ni -7.434 3.799 50.319", "Ni -7.769 4.382 52.898", "Ni -7.778 1.063 50.393", "Si -8.561 2.415 48.752", "Si -5.670 0.744 49.481", "Si -6.653 2.451 52.013", "Si -9.540 4.118 51.316", "Ni -7.439 0.478 52.964", "Ni -4.559 5.482 45.276", "Ni -4.886 6.061 47.808", "Ni -4.886 2.722 45.352", "Si -5.673 4.082 43.699", "Si -2.786 2.410 44.392", "Si -3.771 4.124 46.928", "Si -6.659 5.791 46.233", "Ni -4.556 2.151 47.876", "Ni -4.547 5.467 50.323", "Ni -4.881 6.049 52.898", "Ni -4.890 2.730 50.392", "Si -5.669 4.084 48.750", "Si -2.783 2.410 49.483", "Si -3.766 4.118 52.013", "Si -6.653 5.785 51.316", "Ni -4.552 2.145 52.964", "Ni -10.333 2.148 45.276", "Ni -10.661 2.727 47.808", "Ni -10.661 6.056 45.352", "Si -11.448 0.748 43.699", "Si -8.561 5.744 44.392", "Si -9.546 0.790 46.928", "Si -0.884 2.457 46.233", "Ni -10.331 5.485 47.876", "Ni -10.322 2.133 50.323", "Ni -10.656 2.715 52.898", "Ni -10.665 6.064 50.392", "Si -11.443 0.750 48.750", "Si -8.557 5.744 49.483", "Si -9.540 0.784 52.013", "Si -0.879 2.451 51.316", "Ni -10.326 5.479 52.964", "Ni -1.670 0.482 45.297", "Ni -1.997 1.058 47.810", "Ni -2.001 4.390 45.346", "Si -2.786 5.753 43.704", "Si -11.452 4.084 44.392", "Si -0.882 5.784 46.931", "Si -3.770 0.788 46.233", "Ni -1.674 3.814 47.878", "Ni -1.659 0.465 50.319", "Ni -1.994 1.048 52.898", "Ni -2.004 4.397 50.393", "Si -2.786 5.749 48.752", "Si -11.445 4.078 49.481", "Si -0.879 5.785 52.013", "Si -3.766 0.784 51.316", "Ni -1.665 3.812 52.964"], "doped": ["Si -1.926 3.336 7.944", "Si -0.001 4.447 8.704", "Si 0.003 4.446 11.059", "Si -9.621 5.557 11.846", "Si -9.618 5.556 14.203", "Si -7.693 -0.001 14.989", "Si -7.690 -0.002 17.346", "Si -3.851 0.001 7.944", "Si -1.926 1.113 8.703", "Si -1.922 1.112 11.058", "Si 0.003 2.223 11.846", "Si 0.006 2.222 14.203", "Si -9.618 3.333 14.989", "Si -9.615 3.333 17.347", "Si -9.625 3.336 7.944", "Si -7.700 4.447 8.704", "Si -7.697 4.446 11.059", "Si -5.771 5.557 11.846", "Si -5.768 5.556 14.203", "Si -3.843 -0.001 14.989", "Si -3.840 -0.001 17.347", "Si -0.001 0.001 7.944", "Si -9.625 1.113 8.703", "Si -9.622 1.112 11.058", "Si -7.696 2.223 11.846", "Si -7.693 2.222 14.203", "Si -5.768 3.333 14.989", "Si -5.765 3.333 17.347", "Si -5.775 3.336 7.944", "Si -3.851 4.446 8.704", "Si -3.847 4.446 11.059", "Si -1.922 5.557 11.846", "Si -1.919 5.556 14.203", "Si 0.006 -0.001 14.989", "Si 0.009 -0.001 17.347", "Si -7.700 0.001 7.944", "Si -5.776 1.113 8.703", "Si -5.772 1.112 11.058", "Si -3.847 2.223 11.846", "Si -3.844 2.222 14.203", "Si -1.919 3.333 14.989", "Si -1.916 3.333 17.347", "H -1.925 3.336 6.449", "H -3.851 0.001 6.449", "H -9.625 3.336 6.449", "H -0.001 0.001 6.449", "H -5.775 3.336 6.449", "H -7.700 0.001 6.449", "Si -5.765 1.110 18.133", "Si -5.762 1.109 20.491", "Si -3.837 2.221 21.277", "Si -3.835 2.222 23.634", "Si -1.905 3.326 24.416", "Si -1.899 3.323 26.771", "Si 0.018 4.437 27.567", "Si 0.019 4.434 29.925", "Si -9.620 5.565 30.706", "Si -7.689 4.443 18.135", "Si -7.686 4.443 20.493", "Si -5.761 5.555 21.279", "Si -5.757 5.555 23.637", "Si -3.831 0.001 24.423", "Si -3.827 0.004 26.782", "Si -1.899 1.108 27.584", "Si -1.893 1.108 29.951", "Si -11.504 2.221 30.741", "Si -1.915 1.110 18.134", "Si -1.912 1.109 20.492", "Si 0.015 2.219 21.276", "Si 0.019 2.217 23.633", "Si -9.607 3.331 24.422", "Si -9.603 3.332 26.781", "Si -7.683 4.438 27.586", "Si -7.680 4.436 29.955", "Si -5.723 5.546 30.673", "Si -3.840 4.444 18.133", "Si -3.837 4.444 20.491", "Si -1.911 5.554 21.279", "Si -1.908 5.553 23.638", "Si 0.017 -0.004 24.426", "Si 0.021 -0.005 26.786", "Si -9.602 1.111 27.565", "Si -9.597 1.113 29.922", "Si -7.680 2.207 30.750", "Si -9.614 1.109 18.132", "Si -9.611 1.108 20.489", "Si -7.687 2.219 21.278", "Si -7.684 2.217 23.636", "Si -5.761 3.332 24.420", "Si -5.760 3.333 26.778", "Si -3.822 4.441 27.537", "Si -3.814 4.437 29.882", "Si -1.906 5.539 30.715", "Si 0.009 4.443 18.133", "Si 0.012 4.442 20.491", "Si -9.612 5.554 21.277", "Si -9.610 5.553 23.634", "Si -7.685 6.660 24.422", "Si -7.684 6.657 26.780", "Si -5.764 1.108 27.555", "Si -5.768 1.105 29.908", "Si -3.847 2.221 30.668", "Si -5.698 5.551 33.018", "Si -3.805 0.043 33.866", "Si -3.684 0.136 36.245", "Si -1.916 5.561 33.079", "Si -11.577 0.019 33.921", "Si -0.449 6.571 36.301", "Te -9.485 1.071 36.293", "Si -3.851 2.220 33.012", "Si -1.919 3.292 33.781", "Si -2.054 2.810 36.051", "Si -0.163 4.277 36.718", "Ni -4.263 2.449 37.727", "Ni -4.563 5.553 40.207", "Ni -4.896 6.060 42.750", "Ni -4.935 2.692 40.277", "Si -5.603 4.187 38.691", "Si -2.782 2.321 39.495", "Si -3.785 4.123 41.860", "Si -6.646 5.805 41.179", "Ni -4.573 2.153 42.830", "Ni -7.667 4.373 37.578", "Ni -7.689 0.412 37.897", "Ni -7.401 3.806 40.190", "Ni -7.771 4.391 42.749", "Ni -7.756 1.081 40.302", "Si -8.538 2.471 38.627", "Si -5.688 0.741 39.218", "Si -6.669 2.463 41.889", "Si -9.533 4.114 41.152", "Ni -7.469 0.482 42.806", "Si -11.479 2.238 33.114", "Si -9.555 3.419 33.920", "Si -9.480 3.764 36.306", "Si -7.664 2.218 33.130", "Si -5.742 3.354 33.873", "Si -5.954 3.410 36.262", "Si -3.747 4.478 36.690", "Si -9.636 5.590 33.062", "Si -7.647 6.591 33.801", "Si -7.171 5.953 36.024", "Si -5.787 1.040 36.792", "Ni -10.182 5.712 37.768", "Ni -10.325 2.198 40.113", "Ni -10.654 2.731 42.713", "Ni -10.707 6.020 40.251", "Si -11.540 0.818 38.714", "Si -8.545 5.683 39.431", "Si -9.566 0.801 41.826", "Si -0.859 2.427 41.171", "Ni -10.317 5.483 42.795", "Ni -1.984 1.020 37.547", "Ni -1.934 3.727 38.003", "Ni -1.720 0.412 40.216", "Ni -1.997 1.041 42.759", "Ni -1.958 4.394 40.358", "Si -2.839 5.737 38.641", "Si -11.452 4.061 39.178", "Si -0.877 5.785 41.901", "Si -3.802 0.794 41.205", "Ni -1.673 3.804 42.816", "Ni -7.449 3.818 45.296", "Ni -7.774 4.393 47.807", "Ni -7.783 1.061 45.347", "Si -8.564 2.423 43.696", "Si -5.688 0.750 44.398", "Si -6.657 2.452 46.932", "Si -9.550 4.122 46.230", "Ni -7.449 0.482 47.880", "Ni -7.434 3.800 50.319", "Ni -7.768 4.382 52.898", "Ni -7.779 1.063 50.393", "Si -8.559 2.416 48.753", "Si -5.671 0.745 49.482", "Si -6.653 2.451 52.013", "Si -9.540 4.118 51.316", "Ni -7.439 0.478 52.964", "Ni -4.562 5.481 45.275", "Ni -4.888 6.063 47.810", "Ni -4.887 2.723 45.353", "Si -5.681 4.083 43.703", "Si -2.788 2.413 44.392", "Si -3.771 4.125 46.927", "Si -6.660 5.795 46.235", "Ni -4.558 2.150 47.876", "Ni -4.546 5.467 50.324", "Ni -4.881 6.049 52.898", "Ni -4.891 2.732 50.393", "Si -5.668 4.085 48.750", "Si -2.783 2.412 49.481", "Si -3.766 4.118 52.013", "Si -6.653 5.785 51.316", "Ni -4.552 2.145 52.964", "Ni -10.335 2.146 45.277", "Ni -10.658 2.727 47.808", "Ni -10.659 6.058 45.347", "Si -11.440 0.751 43.688", "Si -8.561 5.751 44.392", "Si -9.547 0.788 46.930", "Si -0.881 2.460 46.231", "Ni -10.336 5.483 47.874", "Ni -10.322 2.132 50.321", "Ni -10.656 2.715 52.898", "Ni -10.665 6.064 50.391", "Si -11.444 0.751 48.749", "Si -8.558 5.744 49.481", "Si -9.540 0.784 52.013", "Si -0.879 2.451 51.316", "Ni -10.326 5.479 52.964", "Ni -1.667 0.484 45.294", "Ni -1.996 1.059 47.807", "Ni -1.995 4.389 45.343", "Si -2.787 5.750 43.706", "Si -11.443 4.084 44.379", "Si -0.885 5.784 46.929", "Si -3.771 0.787 46.234", "Ni -1.672 3.815 47.877", "Ni -1.659 0.466 50.319", "Ni -1.994 1.048 52.898", "Ni -2.003 4.399 50.394", "Si -2.787 5.748 48.750", "Si -11.445 4.078 49.481", "Si -0.879 5.785 52.013", "Si -3.766 0.784 51.316", "Ni -1.665 3.812 52.964"]}, "notes_on_the_results": {"warnings": ["On some of the other sites r²SCAN's Fermi level reaches a band edge, which limits their shifts.", "In r²SCAN a site about halfway to the interior of Si differs from the like site there by −0.20 eV, so that reference depends on its depth or its neighbours."]}, "run_times": ["r²SCAN relaxation in our DFT code, 28 runs (226 atoms): 290 to 835 s each on 16 vCPUs (AMD EPYC, Intel Xeon).", "search of the dopant's sites with the learned potential PET-MAD (226 atoms): 1,204 s on 16 vCPUs (AMD EPYC).", "r²SCAN single point in our DFT code, 24 runs (226 atoms): 76 to 870 s each on 16 vCPUs (AMD EPYC).", "HSE06 single point in our DFT code, 6 runs (226 atoms): 434 to 533 s each on 32 vCPUs (AMD EPYC).", "HSE06 single point in our DFT code, 6 runs (226 atoms): 314 to 574 s each on 16 vCPUs (AMD EPYC).", "r²SCAN relaxation in our DFT code, 5 runs (452 atoms): 850 to 939 s each on 32 vCPUs (AMD EPYC).", "r²SCAN single point in our DFT code, 5 runs (452 atoms): 353 to 834 s each on 32 vCPUs (AMD EPYC).", "r²SCAN band edges of a bulk crystal in our DFT code, 2 runs (2 atoms): 5 s each on 16 vCPUs (AMD EPYC).", "HSE06 band edges of a bulk crystal in our DFT code (2 atoms): 7 s on 16 vCPUs (AMD EPYC)."]}